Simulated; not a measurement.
{"formula": "RuTe2", "space_group": "Pa-3", "property": "point defect", "of": {"defect": "I on Te's site"}, "method": {"name": "HSE06 supercell at one k-point, with the atoms held where r²SCAN left them after a search in PBEsol, and corrected for its size", "program": "VASP 6.6.1, with our DFT code for the band gap and the permittivities, and pydefect 0.10.1 for the correction"}, "notes": ["Only the nearest neighbours are listed, so longer bonds may be left out.", "A shallow level's depth isn't the hybrid's own, since the model takes its mass and permittivity from the study in r²SCAN.", "The remaining notes are on the crystal's structure and ground state.", "A real form can lie above another if it is made at high pressure or temperature. DFT can also misrank two forms, as r²SCAN puts rutile above anatase, and hcp Co above bcc."], "caution": "Some of these results are doubtful; see the notes after them.", "values": {"host_band_gap_eV": 0.74, "stable_charges": [1, 0], "transition_levels": [{"charges": "+1/0", "above_valence_band_eV": 0.74, "below_conduction_band_eV": 0.0, "kind": "shallow donor"}]}, "structure": {"cell": {"a": 6.442}, "sites": [["Ru", "4a", 0, 0, 0], ["Te", "8c", 0.3734, 0.3734, 0.3734]], "relaxed_in": "r²SCAN", "starting_structure": "a measured one from the Crystallography Open Database"}, "ground_state": {"method": "r²SCAN", "program": "our DFT code", "energy_above_hull_meV_per_atom": 11, "magnetic_order": "none"}, "notes_on_the_results": {"notes": ["Charges from +1 to −1 were calculated, in a supercell of 48 atoms whose images lie 11.2 Å apart. There, at one mean-value k-point, away from Γ, VASP relaxed ten defect structures with PBEsol, and then, with r²SCAN, the best at each charge that the defect held. A relaxation stops, often at its first step in the second functional, once it is predicted to gain under 4 meV more in the first or 8 meV in the second, and that gain is counted. One that runs out of steps may have up to 50 meV left. The size correction (after Kumagai and Oba) uses a static permittivity of 23, from our DFT code's perturbation theory with r²SCAN. That functional gives this crystal a direct gap of only 0.51 eV, so the permittivity is a rough one, from a coarse k-mesh that avoids the points of high symmetry.", "VASP then ran HSE06 on two of the defect's structures and on the perfect cell, with the atoms held. Those are the states that were stable in r²SCAN or might become so, and the hybrid hasn't tested any other charge. The valence-band top is the perfect cell's highest level, moved by r²SCAN's step from its k-point to the true top, and the gap of 0.7 eV is HSE06's by our DFT code. These values leave out spin–orbit coupling, which narrows the ground state's gap by 0.02 eV.", "As the Fermi level rises through the gap, the defect's charge goes from +1 to 0. (+1/0) is shallow: no deeper state of its electron was found, and a hydrogen-like model with a calculated band mass of 0.28 free-electron masses binds it by under 0.01 eV. No negative state was found to be stable in the gap.", "Counting from the valence-band top, the study from r²SCAN's energies, in the same gap, has (+1/0) shallow, under 0.01 eV from the conduction-band bottom by a hydrogen-like model.", "At a charge of +1, it has 3 Ru at 2.68 Å and 1 Te at 2.94 Å, where Te had 3 Ru at 2.67 Å and 1 Te at 2.82 Å.", "This method can miss carriers that trap themselves on low-spin Co in its oxides, so it may miss one on Ru here, and a shallow level may in truth be deep. At a charge of −1 the extra electrons spread widely from each of the search's usual starting structures that settled in PBEsol, whose conduction band lies too low. So four distorted starting structures were relaxed again at a k-point where that band lies 0.76 eV higher. None gave a settled structure with those electrons localised in the gap. A DX centre isn't ruled out.", "The remaining notes are on the crystal's structure and ground state.", "The crystal lies 11 meV per atom above another structure of this formula, a measured one (COD 1528256) in space group Pnnm.", "In r²SCAN, a gap as narrow as this crystal's is often half the real one, or less."], "on_the_method": {"known_error": "Twenty donors' levels were 0.13 eV from measured ones on average, but the eight deeper than 0.1 eV were 0.3 off and the worst 1.2."}}, "run_times": {"this_property": ["Our DFT code, r²SCAN single point (12 atoms, 32 k-points): 6 s on 4 vCPUs (AMD EPYC).", "Our DFT code, HSE06 single point with band energies (12 atoms, 54 k-points, bands at 2 k-points): 60 s on 16 vCPUs (AMD EPYC).", "Our DFT code, HSE06 single point (12 atoms, 54 k-points): 33 s on 16 vCPUs (AMD EPYC).", "Our DFT code, r²SCAN single point with band energies (12 atoms, 5×5×5 k-mesh, bands at 4 k-points): 8 s on 4 vCPUs (AMD EPYC).", "Our DFT code, r²SCAN DFPT permittivity and Born charges with their ground state (12 atoms, 32 k-points): 7.3 min on 4 vCPUs (AMD EPYC).", "Our DFT code, r²SCAN DFPT Γ-point phonons with their ground state (12 atoms, 32 k-points): 5.4 min on 16 vCPUs (AMD EPYC).", "pydefect, finite-size charge corrections, 10 runs: 2 to 3 s each on 4 vCPUs (AMD EPYC), summing to 22 s.", "Its runs, timed or not, include those on the perfect crystal, and the semilocal search for the defect's structures."]}}